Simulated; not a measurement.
{"formula": "Mg2Ru5SiB2", "space_group": "P4/mbm", "property": "Mössbauer parameters", "of": {"nucleus": "99Ru"}, "method": {"name": "r²SCAN", "program": "dft", "known_error": "In our tests its isomer shifts missed 11 measured ones by 0.06 mm/s on average, of a range of 1.9."}, "notes": ["The parameters are for atoms at rest. Velocities are for the γ ray of 89.4 keV. The coupling is eQVzz, for the excited level's tabulated quadrupole moment Q of +231 mb (Stone, IAEA, INDC(NDS)-0833, 2021). A site's number counts its element's sites in the structure's order.", "The hyperfine field rests on the calculated magnetic order, leaves out its orbital and dipolar parts, which can be as large, and isn't given as a value. In our tests on two oxides, with parallel spins, it was 0.9 and 2.9 times the measured one.", "The isomer shift is against Ru metal, from the density at the nucleus by a straight line that is fitted to the measured shifts of 11 sites. Four of those are complex ions, which we calculated in salts of our own choice. We haven't compared this nucleus's calculated couplings with measured ones.", "The gradients are those of the magnetic state, whose order, uneven filling of the orbitals or slight distortion can give a site a gradient or an asymmetry that the structure's symmetry forbids.", "Where the asymmetry is near 1, the signs and Vzz's axis say little."], "caution": "The crystal's structure or ground state is in some doubt; see the notes after the results.", "values": {"sites": {"Ru1": {"isomer_shift_mm_per_s": -0.22, "quadrupole_coupling_mm_per_s": -0.41, "Vzz_1e21_V_per_m2": -5.3, "asymmetry": 0.89, "Vzz_axis": "at right angles to c", "contact_hyperfine_field_T": null}, "Ru2": {"isomer_shift_mm_per_s": -0.32, "quadrupole_coupling_mm_per_s": 0.42, "Vzz_1e21_V_per_m2": 5.38, "asymmetry": 0.26, "Vzz_axis": "at right angles to c", "contact_hyperfine_field_T": null}}, "mean_isomer_shift_mm_per_s": -0.3}, "structure": {"cell": {"a": 9.24, "c": 2.913}, "sites": [["Mg", "4g", 0.1753, 0.6753, 0], ["Ru", "2c", 0, 0.5, 0.5], ["Ru", "8j", 0.0681, 0.2082, 0.5], ["Si", "2a", 0, 0, 0], ["B", "4g", 0.3735, 0.8735, 0]], "relaxed_in": "r²SCAN", "starting_structure": "a calculated one from the Alexandria database"}, "ground_state": {"method": "r²SCAN", "program": "dft", "energy_above_hull_meV_per_atom": 32, "magnetic_order": "antiferromagnetic", "kind_of_order_is_decided_in_this_method": false}, "notes_on_the_results": {"notes": ["At Ru1, a coarser mesh of k-points changes the quadrupole coupling by 0.04 mm/s.", "At Ru1 the calculation gives a contact hyperfine field of size 2.4 T.", "At Ru2, a coarser mesh of k-points changes the quadrupole coupling by 0.03 mm/s.", "At Ru2 the calculation gives a contact hyperfine field of size 2.7 T.", "By Löwdin's projections, Ru1's d orbitals hold 7.48 electrons, and dxy + dx²−y² − (dxz + dyz)/2 − dz² is +0.34, with z along the axis of Vzz; Ru2's d orbitals hold 7.50 electrons, and dxy + dx²−y² − (dxz + dyz)/2 − dz² is −0.24, with z along the axis of Vzz. These counts move charge from anions to cations, so they compare only between sites with like neighbours, and to about 0.03 electron. A positive imbalance makes Vzz more positive, but uneven p orbitals, which aren't counted, often outweigh it.", "The remaining notes are on the crystal's structure and ground state.", "The magnetic order is undecided, since the lowest states are too close to rank with confidence. DFT often gives a metal weak moments that the real one lacks, so this one's may not be real."]}, "run_times": {"this_property": ["r²SCAN single point with electric field gradients, 2 runs (40 atoms, spin-polarised): 98 s (175 k-points) and 2.2 min (192 k-points) on 16 vCPUs (AMD EPYC).", "r²SCAN single point (40 atoms, 180 k-points, spin-polarised): 2.2 min on 16 vCPUs (AMD EPYC).", "Together these used 97 vCPU-minutes."]}}